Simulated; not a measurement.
{"formula": "SrCa5Mg3", "space_group": "P6_3/mcm", "property": "orbital make-up of the electronic states", "method": {"name": "r²SCAN, with Löwdin's projections of the states", "program": "our DFT code", "known_error": "In our tests on 61 crystals, our DFT code and VASP agreed within 0.05 eV on a centre and 1 point on a share nine times in ten, but another choice of orbitals often changes a share by 10 to 60% of itself, and typically moves a centre by 0.1 eV, or by 0.3 for an early metal's d and 0.7 for a metal's p."}, "notes": ["Our DFT code projects the states on free atoms' orbitals, made orthogonal by Löwdin's method, and our own script averages over energy, so counts and shares are approximate.", "Densities of states are of both spins, and are converged to about 5%, except beside narrow peaks and in dips. Those at the Fermi level are averaged over about 0.1 eV, so beside a steep edge they take in its tail.", "The rest of the states lies in shells that aren't named, such as most elements' outer s, or in no orbital, as between the atoms. Most metals' empty p shells aren't projected on, so their neighbours' counts and shares take in part of that weight.", "The empty d shells of Sr and Ca are projected on for the shares, and not for the counts.", "The d shells of Sr and Ca are wide enough to take in part of the neighbours' states, so their weight at the Fermi level can be too high."], "values": {"states_at_the_fermi_level_per_eV_per_atom": 0.9, "mean_states_per_eV_per_atom_in_ranges_from_the_fermi_level": {"−1.5 to 0 eV": 0.68, "−0.3 to 0 eV": 1.03, "0 to 0.3 eV": 0.96, "0 to 1.5 eV": 1.03}, "shares_at_the_fermi_level_percent": {"Ca 3d": 49, "Sr 4d": 13, "the rest": 38}, "states_at_the_fermi_level_per_eV_per_atom_of_its_element": {"Sr 4d": 1.07, "Ca 3d": 0.79}}, "structure": {"cell": {"a": 10.222, "c": 7.274}, "sites": [["Sr", "2b", 0, 0, 0], ["Ca", "4d", "1/3", "2/3", 0], ["Ca", "6g", 0.3385, 0, 0.25], ["Mg", "6g", 0.6657, 0, 0.25]], "relaxed_in": "r²SCAN", "starting_structure": "a calculated one from the Alexandria database"}, "ground_state": {"method": "r²SCAN", "program": "our DFT code", "energy_above_hull_meV_per_atom": 60, "magnetic_order": "none"}, "notes_on_the_results": {"notes": ["This analysis names no shell of its elements.", "Within 1.5 eV of the Fermi level the density of states, per eV and atom and averaged over about 0.1 eV, is highest (1.34) at +1.25 eV. Within 1.5 eV of the Fermi level it is lowest (0.47) at the lower end of that range."]}, "run_times": {"this_property": ["Our DFT code, r²SCAN single point with density of states (18 atoms, 80 k-points, 576-point k-mesh for the density of states): 20 s on 16 vCPUs (AMD EPYC)."]}}